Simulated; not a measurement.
{"material": "rutile TiO₂, as a (100) film strained 50% of the way to the lattice of WO₂", "wanted": "its permittivity, soft modes and gap, as a capacitor's dielectric", "series": ["rutile TiO₂, as a (hkl) film strained 50% of the way to the lattice of WO₂: the film's plane changes", "rutile TiO₂, as a (100) film strained 50% of the way to the lattice of an electrode: the electrode changes", "rutile TiO₂, as a (100) film strained towards the lattice of WO₂: the share of the misfit changes"], "method": "Plane-wave PAW DFT in VASP 6.6.1 (a patched build, r10), at 0 K and without spin, in a neutral periodic cell, Ti₈O₁₆. It has a cutoff of 600 eV, mostly the GW potentials, a correction for Pulay stress, and 16 k-points, moved a quarter of a step off Γ. The learned potential PET-MAD searched for distortions from 33 shaken starts, and PBEsol relaxed its lowest 2 minima and went on from the lowest. Each functional relaxed the atoms and the lattice itself, and went on downhill wherever a vibration at Γ was unstable, alone or with a strain, whose stiffness was taken from the learned potential. So only distortions with this cell's period were tried. The film is a bulk cell with no surfaces, which can stretch and shear out of its plane. Its strain is counted from the stress-free cell's lattice in the same functional, made tetragonal at its own volume, and is positive in tension. The electrode gives only its lattice, which is relaxed in that functional without spin, in a cell that lets its W atoms pair. The misfit is between the two crystals' lattices, each averaged to its ideal phase's symmetry. Force constants are by central differences: along all 69 directions in PBEsol, and along the soft and polar ones (11 in r²SCAN+rVV10 and 11 in the LDA) in the others, with PBEsol's between the rest. Optical permittivities and Born charges are by perturbation theory, which VASP doesn't have for meta-GGAs. So each permittivity that is labelled r²SCAN+rVV10 has that functional's structure and forces, but PBEsol's optical part and Born charges on that structure. For fields of 1 MV/cm, the atoms are relaxed at fixed strain under the field's forces on their zero-field Born charges, with the symmetry that the field leaves. Gaps are on a finer mesh through Γ. A hybrid's is for the r²SCAN+rVV10 structure, as PBEsol's gap there plus the hybrid's change from it on a coarse mesh. The dielectric-dependent hybrid is PBE0 with its share of exact exchange set to 1 over PBEsol's mean optical permittivity there.", "definitions": "Permittivities are relative and at fixed strain, for one domain with classical ions at 0 K, and have no part from moving walls, hopping defects or carriers. a, b and c are the conventional axes of the ideal rutile structure, as this cell deforms them. Where it shears them, values along a, b and c are along the three perpendicular directions that lie nearest to them. A mean is a third of the trace. A numerical range is for every force constant being 0.1 eV/Å² stiffer or softer, and a permittivity is given as over a value where a direction that carries a dipole is too flat to resolve. The permittivity between two fields is the change in electric displacement over the change in field, each applied to the relaxed cell. An axis's soft mode is the lowest transverse vibration that gives at least a tenth of the ions' permittivity along it, or else the one that gives most. Where several give about a tenth, a slight change in the forces can change which that is. Even with no strain, a film's plane can split equal vibrations, and so their share. A negative frequency is an imaginary one. A polar distortion is one that allows a polarisation which the ions on their ideal sites wouldn't, and may be only a dopant's off-centring. Shifts are from the nearest ideal sites, less the anions' mean shift. Their polarisation has no part from the electrons, and includes that of the atoms that move around a dopant or vacancy, which isn't ferroelectricity. Space groups hold within 0.012 Å, and coordinations are Hoppe's effective ones. A cell's framework is the bonds of the cations on Ti's sites, up to 1.3 times each one's mean length. The cell counts as its phase while it keeps most of the ideal framework's bonds, gains few others, and keeps roughly its shape, so it may be tilted, distorted, or rebuilt around a dopant.", "known_errors": ["Against measurements, where the first method is judged by marks that were set beforehand. In these checks alone, a cell with any polar distortion counts as having a 1/ε of 0, since none of the measured crystals is ferroelectric.", "1/ε of rutile, anatase, SnO₂ and GeO₂ at room temperature, in r²SCAN+rVV10, PBEsol and the LDA: 7 values are off by a mean 27%, 31% and 21%, or with signs −23%, −31% and −19% (mark 20%). That misses.", "1/ε of rutile, titanates and BaZrO₃ under 50 K, in r²SCAN+rVV10, PBEsol and the LDA: 6 values are off by a mean 32%, 49% and 31%, or with signs −27%, −49% and −2.7% (mark 20%). That misses.", "1/ε between undoped oxides or their axes, in r²SCAN+rVV10, PBEsol and the LDA: 20 changes are off by 23%, 24% and 26% of their mean size (mark 50%); the sign is right in 20, 20 and 20 of 20 (mark 80%). That passes. Scored again afterwards, with each polar cell's own permittivity: 20 changes are off by 24%, 26% and 26% of their mean size; the sign is right in 20, 19 and 20 of 20.", "Anatase's soft mode under strain, with no measurement on strained rutile, in r²SCAN+rVV10, PBEsol and the LDA: 3 changes are off by 113%, 121% and 62% of their mean size (mark 50%); the sign is right in 3, 3 and 3 of 3 (mark 100%). That misses.", "SrTiO₃'s permittivity between ±1 MV/cm at room temperature, from a fit that is probably extrapolated, and which of two directions in rutile a field lowers more, in r²SCAN+rVV10, PBEsol and the LDA: 1 value is off by 39%, 54% and 17%, or with signs 39%, 54% and 17% (mark 30%); the sign is right in 1, 1 and 1 of 1 (mark 100%). That misses.", "Undoped oxides' soft modes at room temperature, in r²SCAN+rVV10, PBEsol and the LDA: 11 values are off by a mean 17%, 27% and 15%, or with signs −14%, −27% and −9% (mark 15%). That misses.", "Lattice constants from rutile to RuO₂, IrO₂ and SnO₂, in r²SCAN+rVV10, PBEsol and the LDA: 6 changes are off by 10%, 17% and 16% of their mean size (mark 20%); the sign is right in 6, 6 and 6 of 6 (mark 100%). That passes.", "Undoped oxides' lattice constants at room temperature, in r²SCAN+rVV10, PBEsol and the LDA: 12 values are off by a mean 0.2%, 0.3% and 1.2%, or with signs −0.2%, −0.3% and −1.2% (mark 0.5%). That passes.", "Undoped oxides' optical permittivity, which for the first method is PBEsol's on its structure, in r²SCAN+rVV10, PBEsol and the LDA: 7 values are off by a mean 15%, 16% and 15%, or with signs 15%, 16% and 15% (mark 10%). That misses.", "Undoped oxides' gaps, mostly optical ones, in HSE06, the dielectric-dependent hybrid, r²SCAN+rVV10, PBEsol and the LDA: 18 values are off by a mean 8%, 6%, 29%, 42% and 40%, or with signs −2.6%, 3.0%, −29%, −42% and −40% (mark 10%); 11 changes are off by 38%, 20%, 38%, 48% and 43% of their mean size (mark 50%); the sign is right in 10, 11, 10, 9 and 10 of 11 (mark 80%). That passes.", "Undoped rutile TiO₂ is much too soft here. Its permittivity in r²SCAN+rVV10 is about 270 along a and 440 along c, against a measured 90 and 167 at room temperature, and 115 and 251 at 4 K (Samara and Peercy). So it probably turns polar too readily with strain or dopants. In PBEsol even the stress-free crystal distorts, by its vibration at (½, ½, ¼), which the real one doesn't.", "A ferroelectric cell's permittivity is that of one frozen domain. So a dopant or strain that makes it more polar can lower it here, and yet raise it at room temperature, by bringing the Curie point nearer. No such permittivity has a check against measurements.", "A finer k-mesh moved a soft mode's force constant by up to 0.1 eV/Å² in rutile, anatase and SrTiO₃, which is about 3% of a permittivity of 100, and 30% of one of 1,000. Equivalent axes can differ by as much. Four cases were repeated whole on finer meshes, which moved their gaps by under 1%.", "In the first 63 repeats in Quantum ESPRESSO, with other potentials, PBEsol's 1/ε differed by a median 3%. Soft crystals differed more: KTaO₃'s permittivity was about 330 here and 2,500 there, and BaO's 109 and 75.", "The learned potential slightly favours polar forms. Of the first 135 cells that were searched again from another seed, two ended lower, by 1 and 4 meV per formula unit. "], "doubts": ["Some of these results are doubtful; see the notes after them."], "static_permittivity_normal_to_the_film": {"r²SCAN+rVV10": 164, "PBEsol": 136, "LDA": 130}, "static_permittivity_along_a_b_c": {"r²SCAN+rVV10": [164, 287, 233], "PBEsol": [136, 205, 280], "LDA": [130, 214, 216]}, "mean_static_permittivity": {"r²SCAN+rVV10": 228, "PBEsol": 207, "LDA": 187}, "optical_permittivity_along_a_b_c": {"PBEsol on the r²SCAN+rVV10 structure": [7.0, 7.26, 8.84], "PBEsol": [6.86, 7.1, 8.72], "LDA": [7.08, 7.36, 8.87]}, "normal to the film": {"static_permittivity's_numerical_range": {"r²SCAN+rVV10": [156, 172], "PBEsol": [131, 142], "LDA": [125, 135]}, "permittivity_between_fields_of_±1_MV_per_cm": {"r²SCAN+rVV10": 150, "PBEsol": 194, "LDA": 124}, "polarisation_gained_in_each_field_uC_per_cm2": {"r²SCAN+rVV10": [13.23, 13.23], "PBEsol": [17.06, 17.06], "LDA": [10.93, 10.93]}, "energy_stored_in_each_field_J_per_cm3": {"r²SCAN+rVV10": [6.26, 6.26], "PBEsol": [9.78, 9.78], "LDA": [5.32, 5.32]}}, "soft_mode_along_a_b_c_per_cm": {"r²SCAN+rVV10": [130, 103, 149], "PBEsol": [140, 108, 132], "LDA": [146, 120, 156]}, "its_share_of_the_ions'_permittivity": {"r²SCAN+rVV10": [0.98, 0.99, 1.0], "PBEsol": [0.89, 0.37, 0.99], "LDA": [0.96, 0.98, 1.0]}, "the_cell's_lowest_and_highest_optical_vibration_per_cm": {"PBEsol": [19, 793]}, "gap_eV": {"r²SCAN+rVV10": 2.34, "PBEsol": 2.01, "LDA": 1.98, "HSE06": 3.51, "dielectric-dependent hybrid": 3.15}, "dielectric-dependent_hybrid's_share_of_exact_exchange": 0.13, "space_group": {"r²SCAN+rVV10": "Pnnm", "PBEsol": "C2, barely polar", "LDA": "Pnnm"}, "a_b_c_A": {"r²SCAN+rVV10": [4.551, 4.736, 2.861], "PBEsol": [4.567, 4.742, 2.854], "LDA": [4.508, 4.706, 2.837]}, "angles_deg": {"r²SCAN+rVV10": [90.0, 90.0, 90.0], "PBEsol": [90.0, 90.0, 90.0], "LDA": [90.0, 90.0, 90.0]}, "volume_per_formula_unit_A3": {"r²SCAN+rVV10": 30.83, "PBEsol": 30.9, "LDA": 30.09}, "mean_polar_shift_of_Ti_along_a_b_c_A": {"r²SCAN+rVV10": [0.0, 0.0, 0.0], "PBEsol": [0.0, 0.0, 0.0], "LDA": [0.0, 0.0, 0.0]}, "polarisation_of_the_ions'_shifts_by_formal_charges_uC_per_cm2": {"r²SCAN+rVV10": 0.0, "PBEsol": 0.1, "LDA": 0.0}, "as_a_film": {"normal_along_a_b_c": [1.0, 0.0, 0.0], "electrode's_a_c_A": {"r²SCAN+rVV10": [4.887, 2.772], "PBEsol": [4.89, 2.769], "LDA": [4.86, 2.755]}, "strain_of_a_c_that_sets_the_plane_percent": {"r²SCAN+rVV10": [3.31, -3.03], "PBEsol": [3.23, -2.9], "LDA": [3.38, -2.81]}, "mean_stress_in_the_plane_GPa": {"r²SCAN+rVV10": -4.5, "PBEsol": -4.0, "LDA": -3.9}, "energy_over_the_stress-free_cell_meV_per_formula_unit": {"r²SCAN+rVV10": 46.0, "PBEsol": 40.1, "LDA": 39.7}}, "what_explains_them_in_r²SCAN+rVV10": {"by_element": {"Ti": {"mean_bond_A": 1.946, "shortest_bond_A": 1.925, "coordination": 5.9, "largest_shift_A": 0.0, "mean_PBEsol_born_charge_along_a_b_c_e": [5.86, 6.21, 7.71]}, "O": {"largest_shift_A": 0.06, "mean_PBEsol_born_charge_along_a_b_c_e": [-2.93, -3.11, -3.85]}}, "framework's_bonds": {"ideal": 48, "lost": 0, "new": 0}, "valence_edge": {"over_the_mean_potential_at_the_oxygen_cores_eV": 122.63, "elements'_shares": {"O": 0.92, "Ti": 0.08}}, "conduction_edge": {"over_the_mean_potential_at_the_oxygen_cores_eV": 124.97, "elements'_shares": {"Ti": 0.94, "O": 0.06}}}, "changes": {"from": "rutile TiO₂, as a (100) film at 0% biaxial strain", "1000 over the static permittivity normal to the film": {"r²SCAN+rVV10": 2.4, "PBEsol": 3.9, "LDA": 2.6, "methods_agree_on_the_sign": "yes"}, "1000 over the mean static permittivity": {"r²SCAN+rVV10": 1.3, "PBEsol": 2.8, "LDA": 1.3, "methods_agree_on_the_sign": "yes"}, "the permittivity between fields of ±1 MV/cm normal to the film": {"r²SCAN+rVV10": -61.0, "PBEsol": -70.0, "LDA": -52.0, "methods_agree_on_the_sign": "yes"}, "the gap, in eV": {"r²SCAN+rVV10": 0.13, "PBEsol": 0.14, "LDA": 0.14, "HSE06": 0.11, "dielectric-dependent hybrid": 0.15, "methods_agree_on_the_sign": "yes"}}, "r²SCAN+rVV10_structure": {"cell_A": [[4.551, 4.736, 0.0], [4.551, -4.736, 0.0], [-4.551, 0.0, -5.722]], "fractional_positions": {"Ti": "0.3750 0.8750 0.7500; 0.1250 0.6250 0.2500; 0.8750 0.3750 0.7500; 0.2500 0.2500 0.5000; 0.6250 0.1250 0.2500; 0.0000 0.0000 0.0000; 0.7500 0.7500 0.5000; 0.5000 0.5000 0.0000", "O": "0.3654 0.1787 0.7500; 0.3846 0.5713 0.7500; 0.0537 0.7404 0.5000; 0.4463 0.7596 0.5000; 0.1346 0.3213 0.2500; 0.1154 0.9287 0.2500; 0.1963 0.5096 0.0000; 0.8846 0.0713 0.7500; 0.8654 0.6787 0.7500; 0.5537 0.2404 0.5000; 0.9463 0.2596 0.5000; 0.6154 0.4287 0.2500; 0.3037 0.9904 0.0000; 0.6963 0.0096 0.0000; 0.6346 0.8213 0.2500; 0.8037 0.4904 0.0000"}}, "notes_on_the_results": {"doubts": ["In r²SCAN+rVV10 a vibration is so flat that the space group, and the directions of any tilts or polarisation, aren't settled."]}, "run_times": ["a search with the learned potential PET-MAD, 3 runs (12 to 24 atoms): 47 to 103 s each on 16 vCPUs (AMD EPYC, Intel Xeon).", "PBEsol relaxation in VASP, 8 runs (12 to 24 atoms): 225 to 745 s each on 16 vCPUs (AMD EPYC, Intel Xeon).", "PBEsol forces on displaced atoms in VASP, 15 runs (24 atoms): 512 to 1,313 s each on 16 vCPUs (AMD EPYC, Intel Xeon).", "r²SCAN+rVV10 relaxation in VASP, 4 runs (12 to 24 atoms): 807 to 1,492 s each on 16 vCPUs (AMD EPYC, Intel Xeon).", "PBEsol permittivity and Born charges by perturbation theory in VASP, 3 runs (24 atoms): 1,081 to 1,226 s each on 16 vCPUs (AMD EPYC).", "r²SCAN+rVV10 forces on displaced atoms in VASP, 5 runs (24 atoms): 596 to 799 s each on 16 vCPUs (AMD EPYC, Intel Xeon).", "r²SCAN+rVV10 relaxation under constant forces in VASP (24 atoms): 1,171 s on 16 vCPUs (Intel Xeon).", "r²SCAN+rVV10 levels on a fine mesh in VASP (24 atoms): 485 s on 16 vCPUs (AMD EPYC).", "PBEsol relaxation under constant forces in VASP (24 atoms): 767 s on 16 vCPUs (AMD EPYC).", "PBEsol levels on a fine mesh in VASP, 3 runs (24 atoms): 239 to 295 s each on 16 vCPUs (AMD EPYC).", "LDA relaxation in VASP, 3 runs (12 to 24 atoms): 205 to 877 s each on 16 vCPUs (AMD EPYC, Intel Xeon).", "LDA forces on displaced atoms in VASP, 2 runs (24 atoms): 286 to 509 s each on 16 vCPUs (Intel Xeon).", "LDA permittivity and Born charges by perturbation theory in VASP (24 atoms): 711 s on 16 vCPUs (Intel Xeon).", "LDA relaxation under constant forces in VASP (24 atoms): 266 s on 16 vCPUs (AMD EPYC).", "LDA levels on a fine mesh in VASP (24 atoms): 143 s on 16 vCPUs (Intel Xeon).", "HSE06 single point in VASP, 2 runs (24 atoms): 667 to 763 s each on 32 vCPUs (AMD EPYC).", "dielectric-dependent hybrid single point in VASP (24 atoms): 498 s on 32 vCPUs (AMD EPYC)."]}